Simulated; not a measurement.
{"formula": "Ti2CoCu", "space_group": "P4/mmm", "property": "optical response and colour of a metal", "method": {"name": "r²SCAN", "program": "dft", "known_error": "In our tests on 21 metals, its reflectance near 633 nm missed the measured one by 4 percentage points in the median, but by 19 to 28 in copper, TiN and AuAl₂, and in an earlier test by 38 in VN."}, "notes": ["The spectrum is that of independent particles, without local fields or spin–orbit coupling. The free electrons' damping isn't calculated, but taken as 0.1 eV. The transitions between bands are smeared by 0.1 eV, and their lifetimes, which would smooth peaks and dips, are left out.", "A reflectance is a flat surface's at normal incidence, and the colour is that of its mirror reflection in daylight. They and ε are means over polarisations. The film is free-standing and has that mean ε, and the sunlight is AM1.5G. The sphere is far smaller than the wavelength, and a value for a range is a mean over photon energy. The dip is the lowest clear local minimum from 390 to 750 nm, and its place is only rough.", "r²SCAN puts the filled d bands of Cu too high, so any transitions from them begin too low, in a true metal by some tenths of an eV. These are the figures of the magnetic order that is given, and can change much with that order. The plasma energy and colour can be far off if the moments are false.", "The lowest plasmon is taken as the first energy at which ε₁ rises through zero with an ε₂ under 2, or under 5 if that zero is sharp. The strongest peak of energy loss can lie far higher. Over 8 eV ε₁ often grazes zero, so the plasmon can be many eV wide, and another zero could have counted. Its energy hasn't been tested against measurement.", "The remaining notes are on the crystal's structure and ground state.", "r²SCAN puts the magnetic metals Cr, Fe and Co too low in energy beside many of their compounds, so one that has been made can seem unstable, most of all where that element is among its competing phases.", "r²SCAN can give a metal moments that are too large, or that the real one lacks, and can choose the wrong order."], "values": {"unscreened_plasma_energy_of_free_electrons_eV": 4.1, "least_unscreened_plasma_energy_over_polarisations_eV": 4.02, "polarisation_of_plasmon_and_onset": "none, as they are those of the mean ε", "lowest_plasmon_eV": 15.23, "interband_onset_eV": null, "reflectance_percent": {"450 nm": 47, "550 nm": 42, "633 nm": 42, "650 nm": 42}, "permittivity_at_633_nm": {"ε1": 4.9, "ε2": 13}, "dip_in_reflectance": {"wavelength_nm": 620, "reflectance_percent": 41}, "interband_ε2": {"0.5 eV": 63, "0.75 eV": 50, "1 eV": 26, "1.25 eV": 16, "1.5 eV": 14, "2 eV": 13, "3 eV": 20, "5 eV": 9.5}, "colour_CIELAB": {"L*": 71, "a*": 2, "b*": -5, "C*": 6}, "sunlight_absorbed_by_an_opaque_piece_percent": 47, "daylight_through_a_10_nm_film_percent": 31, "width_of_hyperbolic_range_eV": 0.0, "absorption_of_a_small_sphere_in_water_um2_per_um3": {"400 to 700 nm": 12, "700 to 1350 nm": 7.8}, "mean_interband_ε2_from_800_to_2500_nm": 32}, "structure": {"cell": {"a": 3.028, "c": 6.061}, "sites": [["Ti", "2g", 0, 0, 0.2436], ["Co", "1c", 0.5, 0.5, 0], ["Cu", "1d", 0.5, 0.5, 0.5]], "relaxed_in": "r²SCAN", "starting_structure": "a calculated one from the Alexandria database"}, "ground_state": {"method": "r²SCAN", "program": "dft", "energy_above_hull_meV_per_atom": 51, "magnetic_order": "ferrimagnetic"}, "notes_on_the_results": {"notes": ["The free electrons' plasma energy is 4.10 eV (4.1 across c and 4.0 along c). The mean ε₁ first rises through zero at 1.49 eV, but with an ε₂ of 15 that is too damped to count as a plasmon. The lowest zero that is sharp, or has little loss, is the plasmon at 15.23 eV. By axis, the lowest plasmons are: none under 8 eV (a zero at 1.52 eV is too damped) across c and 7.75 eV (a zero at 1.42 eV is too damped) along c.", "Up to 8 eV, the mean ε₂ of the transitions between bands has a local peak of 20 at 3.0 eV. It is already over 1 at 0.3 eV, the lowest energy that is looked at, so no onset is given. A clear window, in which it stays under 1 just above the plasmon, is looked for only where the plasmon lies under 5 eV.", "The absorption of a small sphere of it in water has no strong, clear peak between 0.5 and 5 eV, but rises to 56 μm² per μm³ by 5 eV. The sphere's plasmon needs ε₁ near −3.5 and a small ε₂.", "From 3.21 eV to 3.73 eV, ε₁ is negative for one polarisation and positive for another, and that is the widest of several such stretches. But to count as hyperbolic it has to be larger in size than ε₂ in both, and no such range is 0.05 eV wide. Within that stretch it comes nearest at 3.53 eV, where ε is 1.3 + 17i across c and −1.2 + 16i along c."]}, "run_times": {"this_property": ["r²SCAN single point with independent-particle optics (4 atoms, 3,872 k-points, 968-point k-mesh for the optics, 65 bands, k·p interpolation between the k-points, spin-polarised): 94 s on 4 vCPUs (AMD EPYC)."]}}